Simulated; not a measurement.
{"formula": "CuAg5", "space_group": "C2/m", "property": "orbital make-up of the electronic states", "method": {"name": "r²SCAN, with Löwdin's projections of the states", "program": "our DFT code", "known_error": "In our tests on 61 crystals, our DFT code and VASP agreed within 0.05 eV on a centre and 1 point on a share nine times in ten, but another choice of orbitals often changes a share by 10 to 60% of itself, and typically moves a centre by 0.1 eV, or by 0.3 for an early metal's d and 0.7 for a metal's p."}, "notes": ["Our DFT code projects the states on free atoms' orbitals, made orthogonal by Löwdin's method, and our own script averages over energy, so counts and shares are approximate.", "A shell's centre is the mean energy of the middle 80% of its filled states, over all its element's atoms, and its marks are the means around their 10% and 90% points. Its count includes its share of the bonds, so a formally empty shell has one too.", "Energies are from the Fermi level, and states are counted down to −12 eV. A shell may have gaps between its marks, so its centre is a mean and needn't be a level. Weight in a distant band can pull a mark far out, and the centre too.", "Densities of states are of both spins, and are converged to about 5%, except beside narrow peaks and in dips. Those at the Fermi level are averaged over about 0.1 eV, so beside a steep edge they take in its tail."], "caution": "Some of these results are doubtful; see the notes after them.", "structure": {"cell": {"a": 12.257, "b": 2.868, "c": 5.745, "beta": 103.39}, "sites": [["Cu", "2a", 0, 0, 0], ["Ag", "2c", 0, 0, 0.5], ["Ag", "4i", 0.3361, 0, 0.6747], ["Ag", "4i", 0.3393, 0, 0.1613]], "relaxed_in": "r²SCAN", "starting_structure": "a calculated one from the Open Quantum Materials Database"}, "values": {"filled_shells": {"Cu 3d": {"electrons_per_atom": 9.8, "centre_eV": -2.4, "lower_mark_eV": -3.7, "upper_mark_eV": -2.0}, "Ag 4d": {"electrons_per_atom": 9.9, "centre_eV": -4.86, "lower_mark_eV": -6.3, "upper_mark_eV": -3.4}}, "states_at_the_fermi_level_per_eV_per_atom": 0.26, "mean_states_per_eV_per_atom_in_ranges_from_the_fermi_level": {"−1.5 to 0 eV": 0.26, "−0.3 to 0 eV": 0.26, "0 to 0.3 eV": 0.27, "0 to 1.5 eV": 0.26}, "shares_at_the_fermi_level_percent": {"Ag 4d": 12, "Cu 3d": 5, "the rest": 82}, "states_at_the_fermi_level_per_eV_per_atom_of_its_element": {"Cu 3d": 0.08, "Ag 4d": 0.038}}, "ground_state": {"method": "r²SCAN", "program": "our DFT code", "energy_above_hull_meV_per_atom": 59, "magnetic_order": "none"}, "notes_on_the_results": {"notes": ["Within 1.5 eV of the Fermi level the density of states, per eV and atom and averaged over about 0.1 eV, is highest (0.27) at the lower end of that range. Within 1.5 eV of the Fermi level it is lowest (0.24) at −0.50 eV.", "The rest of the states lies in shells that aren't named, such as most elements' outer s, or in no orbital, as between the atoms. At the Fermi level it is so large that the named shells are a poor description. Most metals' empty p shells aren't projected on, so their neighbours' counts and shares take in part of that weight.", "The remaining notes are on the crystal's structure and ground state.", "Another structure of this formula, one from OQMD in space group P4/mmm, lies 14 meV per atom below the crystal."]}, "run_times": {"this_property": ["Our DFT code, r²SCAN single point with density of states (6 atoms, 1,183 k-points, 6,348-point k-mesh for the density of states): 52 s on 16 vCPUs (Intel Xeon)."]}}